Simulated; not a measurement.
{"formula": "SnGeTe2", "space_group": "R3m", "property": "barrier to an ion's migration", "of": {"ion": "Sn", "charge": 2, "mechanism": "vacancy", "path": "the easiest"}, "method": {"name": "HSE06 in a supercell, on paths from nudged elastic bands in the learned potential PET-MAD", "program": "The DFT code, with UPET 0.3.1 and ASE 3.30 for the paths", "known_error": "In our tests on 21 barriers of charged defects in insulators, nearly all of them vacancies, HSE06 missed the measured one by 0.16 eV on average and was too low in 17, where r²SCAN missed by 0.13 eV."}, "notes": ["The barrier is the least energy, above the lowest form of one isolated vacancy, at which the hops that were found join into an endless path. The energy to make the vacancy, its binding to other defects, and zero-point motion are left out.", "The potential's own figures and the size corrections come from structures that the learned potential PET-MAD relaxed and DFT didn't. The potential was trained on r²SCAN, and has no notion of charge.", "Each energy has its own size correction, for the strain between the defect and its periodic copies, which the potential finds in a cell of 256 atoms.", "HSE06 samples the supercell's whole zone with a mesh of 4 k-points.", "The search follows a limited number of forms and hops, and can miss a lower path.", "Fixed settings of the search for hops, unless a run says otherwise: BFGS relaxes the defect's forms to 0.015 eV/Å or for 150 steps, whichever comes first. Each hop is first relaxed halfway along, in up to 5 of the roomiest ways past the atoms in between. Only hops that may bear on a barrier, and a few more, get a band, by one of those ways. Another way gets one only if its middle lies below that band's top, so a lower way can be missed. A band starts with 5 to 9 images between its ends, and has springs of 1 eV/Å² and the improved tangent. FIRE moves it to 0.3 eV/Å or for 25 steps, and then, with its top image climbing and looser limits for the others, to 0.04 eV/Å or for 80 steps. A band that passes a resting place is split there. A top image that hasn't settled is then moved on its own, by BFGS. A hop is given up if its ends relax to other places, if over 0.12 eV/Å is left on its top image, or if an atom jumps over 2.2 Å between images. In a larger cell BFGS relaxes each form and saddle to 0.01 eV/Å or for 110 steps, with a saddle kept from moving along its unstable mode, or along its band if none is found. It counts as lost there if its fastest atom's distance to one of its 4 nearest neighbours changes by over 0.3 Å. Any band still running 120 minutes into the search is stopped, and so is any relaxation at 180 minutes.", "Fixed settings of the denser bands in PET-MAD: up to 12 hops that still have no saddle, and may decide the easiest path or the barrier that was asked for, get such bands from two starts, and keep the lower. Those have 7 to 35 images between their ends, whatever number the run has set, and springs of 5 eV/Å². FIRE moves them whole for up to 250 steps, and only then do their top images climb, by BFGS. They are given up 220 minutes into the search, and in this potential the search's other two limits on time are 180 minutes longer than usual.", "Fixed settings of DFT's correction of a hop: it takes up to 10 quasi-Newton steps, which start from the potential's force constants and move no atom over 0.2 Å. They end once the next is predicted to change the energy by under 0.02 eV, or 0.06 after the last that is allowed, and that change is added. A saddle whose first forces reach 0.15 eV/Å (rms) is also tested by a step off it, if any step is left. HSE06 takes its own such steps after the semilocal functional's, from that one's geometry and force constants wherever it has settled the cell.", "The values leave out spin–orbit coupling.", "The remaining notes are on the crystal's structure and ground state.", "With spin–orbit coupling a gap in r²SCAN+rVV10 is usually too narrow, so it needn't be nearer the real one than the gap without."], "caution": "Some of these results are doubtful; see the notes after them.", "structure": {"cell": {"a": 4.184, "c": 24.708}, "sites": [["Sn", "3a", 0, 0, 0], ["Ge", "3a", 0, 0, 0.1752], ["Te", "3a", 0, 0, 0.5974], ["Te", "3a", 0, 0, 0.7841]], "relaxed_in": "r²SCAN+rVV10", "starting_structure": "a calculated one from the Alexandria database"}, "values": {"barrier_eV": 0.61, "path_crosses_the_crystal": "in the ab plane", "hops_calculated_in_DFT": [{"between": "two Sn sites", "length_Å": 4.18, "direction": "along a", "saddle_above_the_lowest_form_eV": 0.61}], "neighbours_of_the_moving_ion": {"at_the_limiting_saddle": "2 Te at 2.83 to 3.00 Å, 4 more Te at 3.36 to 4.06 Å and 2 Ge at 4.20 to 4.40 Å", "nearest_other_atom_there": "Sn at 3.25 Å", "nearest_Te_there_had_they_not_moved": "2.70 to 2.94 Å", "nearest_Te_when_it_is_on_its_lattice_site": "3 at 2.96 Å"}, "size_correction_in_the_barrier_eV": -0.04, "by_the_learned_potential_alone": {"barrier_eV": 0.72, "energies_along_the_limiting_hop_without_size_correction_eV": [0.0, 0.3, 0.75, 0.68, 0.63, 0.68, 0.75, 0.32, 0.0], "limiting_hop_bows_by_Å": 0.7}}, "ground_state": {"method": "r²SCAN+rVV10", "program": "dft", "energy_above_hull_meV_per_atom": 63, "magnetic_order": "none"}, "notes_on_the_results": {"notes": ["The supercell has 64 atoms and repeats every 12.7 Å, with the crystal's lattice held. The vacancy is made by removing Sn²⁺, against a uniform background charge, so no polaron goes with it. The lattice is r²SCAN+rVV10's, and HSE06's own could give another barrier. Nothing is added to HSE06 for the dispersion forces that the ground state's method has. The potential has no notion of charge, so its own energies may be those of another charge.", "For the vacancy, DFT's energy is that of a structure which the potential relaxed and DFT didn't, since DFT's forces on it were already small.", "In the potential, and before any correction for the cell's size, the limiting hop has a resting place on the way, 0.12 eV below the saddle.", "For comparison, r²SCAN+rVV10 by the DFT code puts the limiting saddle 0.59 eV above the same form of the vacancy, with the same correction for the cell's size, where HSE06 has 0.61. r²SCAN+rVV10's forces were already small for the vacancy, which it left as the potential had relaxed it.", "On the vacancy as the potential had relaxed it, HSE06 found forces of 0.06 eV/Å (rms), for which the change from relaxing, under 0.02 eV, was only estimated. On the saddle as r²SCAN+rVV10 had relaxed it, HSE06 found forces of 0.03 eV/Å (rms), for which the change from relaxing, under 0.02 eV, was only estimated.", "To the potential this lattice is squeezed, with a mean pressure of 0.6 GPa, which can shift its own values.", "In the supercell the potential has 0.75 eV for the saddle that limits its own easiest path, and on the same structures, with no atom moved, a second potential, PET-OMat, has 0.62 eV.", "The remaining notes are on the crystal's structure and ground state.", "Another structure of this formula, one from Alexandria in space group R-3m, lies 27 meV per atom below the crystal.", "In r²SCAN+rVV10, a gap as narrow as this crystal's is often half the real one, or less."]}, "run_times": {"this_property": ["HSE06 single point (4 atoms, 64 k-points): 8 s on 16 vCPUs (AMD EPYC).", "HSE06 single point, 2 runs (63 atoms, 4 k-points, charged cell): 76 to 78 s each on 32 vCPUs (AMD EPYC).", "r²SCAN+rVV10 single point (4 atoms, 64 k-points): 7 s on 4 vCPUs (AMD EPYC).", "r²SCAN+rVV10 single point, 3 runs (63 atoms, 4 k-points, charged cell): 16 to 22 s each on 16 vCPUs (AMD EPYC), summing to 60 s.", "The learned potential PET-MAD, relaxations and nudged elastic bands for a vacancy's hops, then single points of the smaller cell in PET-OMat (63 atoms, at least 1 path, minima and saddles relaxed again with 255 atoms): 98 s on 16 vCPUs (AMD EPYC).", "The learned potential PET-MAD, finite-difference Hessian to precondition DFT's steps, 2 runs (63 atoms): 42 to 43 s each on 4 vCPUs (AMD EPYC).", "Together these used 2.2 vCPU-hours."]}}